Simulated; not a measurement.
{"material": "GaN with Zn on 16.7% of the cation sites and Zr on 16.7% of the cation sites, stress-free", "wanted": "its permittivity, stiffness and piezoelectric constants", "series": ["GaN with 8 X on cation sites and 8 Zr on cation sites, in a cell of 48 formula units, stress-free: the element X changes", "GaN with 8 Zn on cation sites and 8 X on cation sites, in a cell of 48 formula units, stress-free: the element X changes", "GaN with n Zn on cation sites and n Zr on cation sites, in a cell of 48 formula units, stress-free: the number n changes"], "method": "Plane-wave PAW DFT in our DFT code, at 0 K, in a neutral periodic cell of 48 formula units, Ga32Zn8Zr8N48, with a smooth cutoff centred at 570 eV (510 in HSE06). Structures were searched with the learned potential PET-MAD, and relaxed on the forces of r²SCAN+rVV10. The cations are in one fixed quasi-random arrangement. The cell's a and c are relaxed, and it keeps its hexagonal shape. Values in r²SCAN, PBEsol, LDA and HSE06 are each relaxed again in that functional, on its own lattice. Gaps are between the last filled and the first empty level on four k-points that include Γ, after a search for lower electronic states. Optical permittivities and Born charges are by perturbation theory, on k-points that our DFT code refines. The ions' harmonic response, the stiffness and the Berry phases are by finite differences on a shifted 2×2×2 k-mesh, and in HSE06 on those four points.", "definitions": "Permittivities are relative and at fixed strain, stiffnesses are at fixed field, and piezoelectric constants are the proper ones. All are those of one domain, with no part from moving walls, hopping defects or a change of phase. Axis 3 is c, from a cation to the anion that it bonds along c, and the tensors are averaged about it. d33f = e33/C33 and e31f = e31 − e33·C13/C33 are a clamped film's, kt² = e33²/(e33² + ε₀·ε33·C33), and the sound speed is the longitudinal one at open circuit. The effective polar frequency is that at which one vibration with all the Born charges' strength would give the ions' part of the permittivity. The shifts are means along axis 3, for a field or a strain along it, and linearity is tested only there. Coordinations are Hoppe's effective ones.", "known_errors": ["Mean errors of r²SCAN+rVV10 against measurements at room temperature, with marks that were set beforehand: undoped wurtzites' stiffness, 5% on 15 values (mark 10%); undoped wurtzites' piezoelectric constants, 17% on 6 values (mark 20%); undoped wurtzites' static permittivity, 8% on 5 values (mark 15%); d33 in wurtzite alloys other than AlScN, 57% on 4 values (mark 30%), which misses; their gain in d33, 37% on 6 changes with doping (mark 50%); wurtzites' optical permittivity, 12% on 11 values (mark 10%) and 37% on 5 changes with doping (mark 50%), which misses.", "For GaN alone, the sizes were off by these amounts: static permittivity +0 to +1% (2 values); stiffness −2 to +5% (5 values); optical permittivity +1% (1 value).", "Most alloys' measured values are films' or resonators', and laboratories differ by up to about half, so that error may not all be the method's. Strained films, GaN's piezoelectric constants and hosts other than AlN, GaN and ZnO weren't checked against measurements.", "Against denser k-meshes, in three alloys, the semilocal permittivities, stiffnesses and e33 moved by 0.2% at most, and the shears' e by under 2%.", "In 8 polar cells VASP, along our DFT code's patterns of shifts, differed on average by 12.6% in the ions' part of ε33, 1.2% in e33 and 0.3% in C33.", "In 12 nitride alloys, the standard deviation between two or three quasi-random arrangements was 0 to 8% in e33, 1 to 12% in d33f and 0 to 5% in ε33."], "phases": {"wurtzite": {"static_permittivity_33": {"r²SCAN+rVV10": 14.94, "r²SCAN": 14.95, "PBEsol": 16.06, "LDA": 15.77, "HSE06": 14.62}, "static_permittivity_11": {"r²SCAN+rVV10": 11.31, "r²SCAN": 11.37, "PBEsol": 12.0, "LDA": 11.64, "HSE06": 10.9}, "optical_permittivity_33": {"r²SCAN+rVV10": 6.26, "r²SCAN": 6.24, "PBEsol": 6.91, "LDA": 6.76, "HSE06": 5.76}, "optical_permittivity_11": {"r²SCAN+rVV10": 6.11, "r²SCAN": 6.08, "PBEsol": 6.71, "LDA": 6.58, "HSE06": 5.62}, "e33_C_per_m2": {"r²SCAN+rVV10": 1.78, "r²SCAN": 1.66, "PBEsol": 1.82, "LDA": 1.95, "HSE06": 1.69}, "e31_C_per_m2": {"r²SCAN+rVV10": -0.53, "r²SCAN": -0.49, "PBEsol": -0.53, "LDA": -0.57, "HSE06": -0.49}, "e15_C_per_m2": {"r²SCAN+rVV10": -0.29, "r²SCAN": -0.26, "PBEsol": -0.28, "LDA": -0.31, "HSE06": -0.26}, "d33_pm_per_V": {"r²SCAN+rVV10": 10.0, "r²SCAN": 9.2, "PBEsol": 11.0, "LDA": 11.3, "HSE06": 9.4}, "d31_pm_per_V": {"r²SCAN+rVV10": -3.9, "r²SCAN": -3.6, "PBEsol": -4.3, "LDA": -4.5, "HSE06": -3.6}, "d15_pm_per_V": {"r²SCAN+rVV10": -3.9, "r²SCAN": -3.4, "PBEsol": -3.9, "LDA": -4.2, "HSE06": -3.2}, "d33f_pm_per_V": {"r²SCAN+rVV10": 6.62, "r²SCAN": 6.23, "PBEsol": 7.24, "LDA": 7.26, "HSE06": 6.38}, "e31f_C_per_m2": {"r²SCAN+rVV10": -1.3, "r²SCAN": -1.19, "PBEsol": -1.33, "LDA": -1.45, "HSE06": -1.21}, "thickness_coupling_kt2_percent": {"r²SCAN+rVV10": 8.2, "r²SCAN": 7.2, "PBEsol": 8.5, "LDA": 9.2, "HSE06": 7.7}, "C33_GPa": {"r²SCAN+rVV10": 269, "r²SCAN": 267, "PBEsol": 251, "LDA": 269, "HSE06": 264}, "C11_GPa": {"r²SCAN+rVV10": 292, "r²SCAN": 290, "PBEsol": 278, "LDA": 295, "HSE06": 295}, "C12_GPa": {"r²SCAN+rVV10": 138, "r²SCAN": 133, "PBEsol": 130, "LDA": 141, "HSE06": 133}, "C13_GPa": {"r²SCAN+rVV10": 116, "r²SCAN": 112, "PBEsol": 111, "LDA": 121, "HSE06": 112}, "C44_GPa": {"r²SCAN+rVV10": 76, "r²SCAN": 76, "PBEsol": 71, "LDA": 74, "HSE06": 80}, "sound_speed_along_c_km_per_s": {"r²SCAN+rVV10": 7.0, "r²SCAN": 6.97, "PBEsol": 6.79, "LDA": 6.95, "HSE06": 6.95}, "gap_eV": {"r²SCAN+rVV10": 1.74, "r²SCAN": 1.76, "PBEsol": 1.34, "LDA": 1.48, "HSE06": 2.61}, "lattice_constants_A": {"r²SCAN+rVV10": [3.267, 5.213], "r²SCAN": [3.274, 5.228], "PBEsol": [3.268, 5.217], "LDA": [3.238, 5.168], "HSE06": [3.276, 5.22]}, "what_explains_them_in_r²SCAN+rVV10": {"c_over_a": 1.596, "mean_u": 0.3826, "least_and_most_buckling_of_a_column_A": [0.44, 0.69], "volume_per_cation_site_A3": 24.09, "density_g_per_cm3": 5.969, "by_element": {"Ga": {"coordination": 3.9, "bond_A": 1.952, "bader_charge_e": 1.65, "born_charge_11_33_e": [2.72, 2.83], "shift_against_N_pm_per_MV_per_cm": 0.3, "shift_against_N_pm_per_percent_of_strain": 0.91}, "Zn": {"coordination": 3.9, "bond_A": 2.034, "bader_charge_e": 1.1, "born_charge_11_33_e": [1.92, 2.04], "shift_against_N_pm_per_MV_per_cm": 0.35, "shift_against_N_pm_per_percent_of_strain": 0.99}, "Zr": {"coordination": 4.0, "bond_A": 2.065, "bader_charge_e": 2.3, "born_charge_11_33_e": [3.92, 4.38], "shift_against_N_pm_per_MV_per_cm": 0.62, "shift_against_N_pm_per_percent_of_strain": 2.81}, "N": {"coordination": 3.9, "bond_A": 1.982, "bader_charge_e": -1.67, "born_charge_11_33_e": [-2.79, -2.95]}}, "largest_shear_stress_that_the_held_shape_leaves_GPa": 0.6, "effective_polar_frequency_11_33_per_cm": [516, 423], "ions'_part_of_the_permittivity_33": {"linear": 8.68, "between fields of ±1 MV/cm": 8.69}, "with_the_ions_clamped": {"e33_C_per_m2": -0.93, "C33_GPa": 397}, "ions'_part_of_e33_C_per_m2": {"linear": 2.71, "between strains of ±0.5%": 2.7}}}}, "changes": {"from": "GaN, stress-free", "the wurtzite phase's static permittivity along c": {"r²SCAN+rVV10": 4.4, "r²SCAN": 4.32, "PBEsol": 4.87, "LDA": 5.07, "HSE06": 4.34, "methods_agree_on_the_sign": "yes"}, "the wurtzite phase's e33, in C/m²": {"r²SCAN+rVV10": 0.99, "r²SCAN": 0.93, "PBEsol": 1.07, "LDA": 1.14, "HSE06": 0.92, "methods_agree_on_the_sign": "yes"}, "the wurtzite phase's d33 with its plane clamped, in pm/V": {"r²SCAN+rVV10": 4.66, "r²SCAN": 4.41, "PBEsol": 5.28, "LDA": 5.28, "HSE06": 4.46, "methods_agree_on_the_sign": "yes"}, "the wurtzite phase's thickness coupling kt², in %": {"r²SCAN+rVV10": 6.6, "r²SCAN": 5.8, "PBEsol": 7.0, "LDA": 7.5, "HSE06": 6.1, "methods_agree_on_the_sign": "yes"}, "the wurtzite phase's C33, in GPa": {"r²SCAN+rVV10": -135, "r²SCAN": -132, "PBEsol": -131, "LDA": -140, "HSE06": -137, "methods_agree_on_the_sign": "yes"}}, "r²SCAN+rVV10_structure_of_the_wurtzite_phase": {"cell_A": [[9.8, 0.0, 0.0], [0.0, 11.316, 0.0], [0.0, 0.0, 10.426]], "fractional_positions": {"Ga": "0.9924 0.0072 0.9986; 0.1666 0.2417 0.0016; 0.0035 0.1627 0.2505; 0.9948 0.0053 0.5020; 0.1642 0.2456 0.5036; 0.0000 0.1691 0.7499; 0.1700 0.4095 0.7486; 0.9991 0.6736 0.2570; 0.1642 0.9287 0.2499; 0.9984 0.4970 0.5123; 0.9892 0.6673 0.7472; 0.1666 0.9345 0.7515; 0.3294 0.1653 0.2545; 0.5022 0.4039 0.2519; 0.5032 0.2423 0.5073; 0.3374 0.4938 0.0009; 0.5062 0.7556 0.9896; 0.5004 0.9279 0.2541; 0.5094 0.7585 0.5077; 0.4973 0.9175 0.7506; 0.8306 0.2397 0.9953; 0.6662 0.1576 0.2541; 0.6672 0.9978 0.5019; 0.8327 0.2443 0.5055; 0.6675 0.1612 0.7448; 0.8262 0.4120 0.7478; 0.6601 0.5011 0.9914; 0.8344 0.9243 0.2525; 0.6706 0.4995 0.5102; 0.8317 0.7552 0.5050; 0.6671 0.6681 0.7527; 0.8330 0.9206 0.7535", "Zn": "0.1672 0.4076 0.2533; 0.3385 0.0003 0.0016; 0.3382 0.0067 0.5008; 0.3327 0.1619 0.7448; 0.5017 0.4134 0.7471; 0.3405 0.6650 0.7566; 0.6672 0.9921 0.9988; 0.8269 0.7604 0.9988", "Zr": "0.9995 0.4954 0.9903; 0.1593 0.7624 0.9773; 0.1703 0.7604 0.5142; 0.4997 0.2431 0.9892; 0.3319 0.6688 0.2284; 0.3362 0.4941 0.4982; 0.8370 0.4089 0.2523; 0.6714 0.6708 0.2444", "N": "0.9978 0.0026 0.1883; 0.1638 0.2429 0.1882; 0.9970 0.1680 0.4381; 0.1556 0.4144 0.4470; 0.9970 0.0051 0.6878; 0.1587 0.2507 0.6877; 0.9986 0.1718 0.9381; 0.1772 0.4099 0.9387; 0.9995 0.5108 0.1901; 0.1540 0.7599 0.1867; 0.9979 0.6641 0.4473; 0.1546 0.9227 0.4364; 0.9974 0.4983 0.7013; 0.1586 0.7561 0.7141; 0.9895 0.6642 0.9332; 0.1583 0.9350 0.9370; 0.3329 0.0010 0.1991; 0.5025 0.2427 0.1940; 0.3330 0.1784 0.4392; 0.5168 0.4101 0.4387; 0.3336 0.9912 0.6887; 0.5076 0.2451 0.6905; 0.3246 0.1670 0.9404; 0.4990 0.4213 0.9436; 0.3420 0.4900 0.1948; 0.5040 0.7630 0.1844; 0.3415 0.6731 0.4334; 0.5082 0.9143 0.4386; 0.3255 0.4989 0.6902; 0.5061 0.7500 0.6908; 0.3370 0.6629 0.9673; 0.4986 0.9116 0.9344; 0.6680 0.9986 0.1955; 0.8329 0.2383 0.1862; 0.6697 0.1641 0.4411; 0.8349 0.4152 0.4502; 0.6677 0.9970 0.6876; 0.8332 0.2490 0.6902; 0.6754 0.1617 0.9309; 0.8208 0.4086 0.9414; 0.6631 0.4930 0.1858; 0.8427 0.7585 0.1979; 0.6702 0.6651 0.4439; 0.8347 0.9173 0.4414; 0.6731 0.5051 0.6926; 0.8312 0.7533 0.6903; 0.6643 0.6637 0.9429; 0.8412 0.9213 0.9356"}}, "run_times": ["one phase's search with PET-MAD, and its r²SCAN+rVV10 relaxations in our DFT code (96 atoms): 166 s on 4 vCPUs (AMD EPYC).", "one phase's search with PET-MAD, and its r²SCAN+rVV10 relaxations in our DFT code (96 atoms): 148 s on 8 vCPUs (AMD EPYC).", "r²SCAN+rVV10 relaxations and responses to fields and strains, for 1 phase, in our DFT code (96 atoms): 139 s on one H100.", "the phases relaxed again in r²SCAN, in our DFT code, with steps from PET-MAD (96 atoms): 52 s on 4 vCPUs (AMD EPYC).", "r²SCAN relaxations and responses to fields and strains, for 1 phase, in our DFT code (96 atoms): 93 s on one H200.", "the phases relaxed again in PBEsol, in our DFT code, with steps from PET-MAD (96 atoms): 50 s on 4 vCPUs (AMD EPYC).", "PBEsol relaxations and responses to fields and strains, for 1 phase, in our DFT code (96 atoms): 76 s on one H200.", "the phases relaxed again in LDA, in our DFT code, with steps from PET-MAD (96 atoms): 55 s on 4 vCPUs (AMD EPYC).", "LDA relaxations and responses to fields and strains, for 1 phase, in our DFT code (96 atoms): 61 s on one H200.", "HSE06 relaxations and responses to fields and strains, for 1 phase, in our DFT code (96 atoms): 223 s on one H200."]}